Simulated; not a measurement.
{"formula": "Ca4(CN2)N2", "space_group": "Pnma", "property": "point defect", "of": {"defect": "N vacancy", "site": ["N", "4c", 0.5003, 0.25, 0.6167]}, "method": {"name": "DD-RSH-CAM supercell at one k-point, with the atoms held where r²SCAN left them after a search in PBEsol, and corrected for its size", "program": "VASP 6.6.1, with our DFT code for the band gap and the permittivities, and pydefect 0.10.1 for the correction", "known_error": "Seven anion vacancies' levels were 0.2 eV from measured ones on average."}, "notes": ["The remaining notes are on the crystal's structure and ground state.", "The gap in r²SCAN is typically 20 to 30% too narrow, by our tests."], "caution": "Some of these results are doubtful; see the notes after them.", "structure": {"cell": {"a": 11.414, "b": 3.555, "c": 13.841}, "sites": [["Ca", "4c", 0.1133, 0.25, 0.1718], ["Ca", "4c", 0.1403, 0.25, 0.7605], ["Ca", "4c", 0.3764, 0.25, 0.8845], ["Ca", "4c", 0.3797, 0.25, 0.46], ["C", "4c", 0.3603, 0.25, 0.0873], ["N", "4c", 0.2332, 0.25, 0.3154], ["N", "4c", 0.2672, 0.25, 0.0423], ["N", "4c", 0.4543, 0.25, 0.1318], ["N", "4c", 0.5003, 0.25, 0.6167]], "relaxed_in": "r²SCAN", "starting_structure": "a calculated one from the Materials Project"}, "values": {"host_band_gap_eV": 3.42, "stable_charges": [3, 2, 1, 0], "further_charges_may_be_stable": true, "transition_levels": [{"charges": "+3/+2", "above_valence_band_eV": 0.12, "below_conduction_band_eV": 3.3}, {"charges": "+2/+1", "above_valence_band_eV": 1.49, "below_conduction_band_eV": 1.93}, {"charges": "+1/0", "above_valence_band_eV": null, "below_conduction_band_eV": null}]}, "ground_state": {"method": "r²SCAN", "program": "our DFT code", "energy_above_hull_meV_per_atom": 0, "magnetic_order": "none"}, "notes_on_the_results": {"notes": ["Charges from +3 to +1 were calculated, in a supercell of 108 atoms whose images lie 10.7 Å apart. There, at one mean-value k-point, away from Γ, VASP relaxed seven defect structures with PBEsol, and then, with r²SCAN, the best at each charge that the defect held. A relaxation stops, often at its first step in the second functional, once it is predicted to gain under 4 meV more in the first or 8 meV in the second, and that gain is counted. One that runs out of steps may have up to 50 meV left. The size correction (after Kumagai and Oba) uses a static permittivity of 14.1 to 16.0 by axis. Of three sites it is on the one that is lowest at a charge of +3, by 1.10 and 1.11 eV in PBEsol. Its other charges were started only there, and on another site its levels may differ. Of the four sites that N has, only three were calculated.", "VASP then ran DD-RSH-CAM on three of the defect's structures and on the perfect cell, with the atoms held. Those are the states that were stable in r²SCAN or might become so, and the hybrid hasn't tested any other charge. The valence-band top is the perfect cell's highest level, moved by r²SCAN's step from its k-point to the true top, and the gap of 3.4 eV is DD-RSH-CAM's by our DFT code. DD-RSH-CAM's share of exact exchange falls from 100% at short range to 22% at long range, which is the inverse of the crystal's electronic permittivity, and is half way between at 0.4 Å.", "As the Fermi level rises through the gap, the defect's charge seems to go from +3 to +2, then +1, then 0. (+3/+2) lies 0.12 eV above the valence-band top and 3.30 eV below the conduction-band bottom. (+2/+1) lies 1.49 eV above the valence-band top and 1.93 eV below the conduction-band bottom. (+1/0) isn't settled: at a charge of 0, its electron might trap itself in so polar a crystal, and no distortion that would trap it was calculated. It isn't known whether the defect can turn negative.", "Counting from the valence-band top, the study from r²SCAN's energies, in HSE06's gap of 2.8 eV, has (+2/+1) at 1.17 eV; (+1/0) not settled. That puts (+2/+1) 1.62 eV below HSE06's conduction-band bottom.", "At a charge of +3, its 6 nearest Ca (at first 2.33 to 2.57 Å away) move by 0.1 to 0.4 Å outwards. At a charge of +2, with one unpaired electron and 50% of the atoms' spin on three Ca and two N, its 6 nearest Ca (at first 2.33 to 2.57 Å away) move about 0.15 Å outwards. At a charge of +1, its 6 nearest Ca (at first 2.33 to 2.57 Å away) move about 0.1 Å outwards.", "That near the valence-band top, and at so high a charge, (+3/+2) may not lie in the gap at all, given the error of the correction for the cell's size.", "The study in r²SCAN has these doubts, which the hybrid hasn't tested. A separate search, for the crystal's doping limits, found this defect lower, with a formation energy at the valence-band top of 3.81 eV at a charge of −1 and 6.69 eV at −2, though perhaps on another site. So a stable charge or a level may be missing or wrong here.", "In the study in r²SCAN, the last hole at a charge of +3 is bound hardly more deeply, if at all, than one that traps itself in the perfect crystal, which gains 0.31 eV with its self-interaction avoided. So it may belong or pass to the host, and that charge may not be stable."]}, "run_times": {"this_property": ["Our DFT code, r²SCAN DFPT permittivity and Born charges with their ground state (36 atoms, 28 k-points, further k-points of its own for the field's response): 58 s on 16 vCPUs (AMD EPYC).", "Our DFT code, RPA@r²SCAN dielectric matrix at one q-point with its ground state (36 atoms, 3 k-points, 2,343 empty bands, 100 eV screening cutoff): 4.8 min on 16 vCPUs (Intel Xeon).", "Our DFT code, DD-RSH-CAM single point (36 atoms, 24 k-points): 2.9 min on 32 vCPUs (AMD EPYC).", "Our DFT code, DD-RSH-CAM's screened stand-in single point with band energies (36 atoms, 24 k-points, bands at 1 k-point): 4.5 min on 32 vCPUs (Intel Xeon).", "Our DFT code, r²SCAN single point (36 atoms, 20 k-points): 26 s on 4 vCPUs (Intel Xeon Platinum 8259CL).", "Our DFT code, HSE06 single point with band energies (36 atoms, 24 k-points, bands at 1 k-point): 2.7 min on 32 vCPUs (Intel Xeon).", "Our DFT code, r²SCAN single point with band energies (36 atoms, 48 k-points, bands at 4 k-points): 22 s on 4 vCPUs (AMD EPYC 9R45).", "Our DFT code, r²SCAN DFPT Γ-point phonons, permittivity and Born charges with their ground state (36 atoms, 28 k-points, further k-points of its own for the field's response): 89 s on 16 vCPUs (AMD EPYC).", "pydefect, finite-size charge corrections, 13 runs: 2 to 3 s each on 4 vCPUs, summing to 29 s.", "Its runs, timed or not, include those on the perfect crystal, and the semilocal search for the defect's structures."]}}